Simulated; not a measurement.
{"series": "Core levels after adsorption of compounds of Ru on dried amorphous SiO₂, with strained, exposed Si and 1.4 free OH per nm²", "what_changes": "the ligands", "about": "These values are gathered from the members' own records, and the series may have further members that aren't given here. A pair of members is compared in the methods that have both. The methods disagree on it if two put it in opposite orders, each by more than any stated margin, and it's otherwise too close to tell if one is within that margin. Signs are counted likewise. A percentage is null where the mean size is within the margin. Agreement between methods doesn't show that they're right.", "quantities": [{"quantity": "shift from the substrate's own line, of a surface atom that the species has changed, in eV", "methods_and_checks": ["Plane-wave PAW DFT in VASP 6.6.1, as the difference of total energies with and without a core hole, corrected on a surface for the hole's periodic images. Each functional takes the same structure, which r²SCAN+rVV10 in our DFT code relaxed, mostly from a learned potential's proposal. Each element's binding energies are tied to one measured line, so the functionals' agreement on their size shows little, and it's their changes between members that test them. The runs have a frozen core, and on our test molecules r²SCAN's 2p shifts of Al, Si, P and S were on average 6 to 7% larger than all-electron PySCF's, by up to 0.6 eV, and some metals' were off by as large a share or more. A small shift whose initial- and final-state parts nearly cancel can be off by a larger one. A member with unlike atoms of an element gives the sort that its note names. Unless the quantity names an element, that atom can be of another element from one member to the next, as the one that binds comes first. Outside metals each face has its own zero, its vacuum level, so a change of binding energy between faces includes that of their potentials, and spectra wouldn't show it as it stands. Members can differ in their site and coverage, and their own records have the known errors."], "members": [{"member": "RuO4", "note": "1s of surface O bonded to 2 Si, and to Ru of the species; its sort is unchecked against measurements", "r²SCAN": -0.72, "HSE06": -0.67, "PBEsol": -0.64}, {"member": "Ru(C6H6)(chd)", "note": "2p3/2 of surface Si bonded to 4 O, and to C of the species; its sort is unchecked against measurements", "r²SCAN": -0.55, "HSE06": -0.53, "PBEsol": -0.51}, {"member": "Ru(EtCp)(dmpd)", "note": "2p3/2 of surface Si bonded to 4 O, and to C of the species; its sort is unchecked against measurements", "r²SCAN": -0.43, "HSE06": -0.4, "PBEsol": -0.4}], "agreement": {"margin": 0.1, "all methods": {"on_each_member's_sign": {"agree": 3, "disagree": 0}, "on_each_pair's_order": {"agree": 3, "disagree": 0}}, "HSE06 against r²SCAN": {"on_each_member's_sign": {"agree": 3, "disagree": 0}, "on_each_pair's_order": {"agree": 3, "disagree": 0}, "mean_difference": 0.0333, "mean_absolute_difference_as_percent_of_the_mean_size": 5.9, "mean_absolute_difference_in_changes_between_members_as_percent_of_their_mean_size": 10.3}, "PBEsol against r²SCAN": {"on_each_member's_sign": {"agree": 3, "disagree": 0}, "on_each_pair's_order": {"agree": 3, "disagree": 0}, "mean_difference": 0.05, "mean_absolute_difference_as_percent_of_the_mean_size": 8.8, "mean_absolute_difference_in_changes_between_members_as_percent_of_their_mean_size": 17.2}}}, {"quantity": "Ru 3d5/2 binding energy from the clean face's vacuum level, in eV", "methods_and_checks": ["Plane-wave PAW DFT in VASP 6.6.1, as the difference of total energies with and without a core hole, corrected on a surface for the hole's periodic images. Each functional takes the same structure, which r²SCAN+rVV10 in our DFT code relaxed, mostly from a learned potential's proposal. Each element's binding energies are tied to one measured line, so the functionals' agreement on their size shows little, and it's their changes between members that test them. The runs have a frozen core, and on our test molecules r²SCAN's 2p shifts of Al, Si, P and S were on average 6 to 7% larger than all-electron PySCF's, by up to 0.6 eV, and some metals' were off by as large a share or more. A small shift whose initial- and final-state parts nearly cancel can be off by a larger one. A member with unlike atoms of an element gives the sort that its note names. Unless the quantity names an element, that atom can be of another element from one member to the next, as the one that binds comes first. Outside metals each face has its own zero, its vacuum level, so a change of binding energy between faces includes that of their potentials, and spectra wouldn't show it as it stands. Members can differ in their site and coverage, and their own records have the known errors."], "members": [{"member": "Ru(C6H6)(chd)", "note": "3d5/2 of Ru in Ru(C6H6)(chd), bonded to H and 10 C; its sort is unchecked against measurements", "r²SCAN": 287.82, "HSE06": 287.89, "PBEsol": 287.65}, {"member": "Ru(EtCp)(dmpd)", "note": "3d5/2 of Ru in Ru(EtCp)(dmpd), bonded to H and 10 C; its sort is unchecked against measurements", "r²SCAN": 287.58, "HSE06": 287.66, "PBEsol": 287.41}], "agreement": {"margin": 0.1, "all methods": {"on_each_member's_sign": {"agree": 2, "disagree": 0}, "on_each_pair's_order": {"agree": 1, "disagree": 0}}, "HSE06 against r²SCAN": {"on_each_member's_sign": {"agree": 2, "disagree": 0}, "on_each_pair's_order": {"agree": 1, "disagree": 0}, "mean_difference": 0.075, "mean_absolute_difference_as_percent_of_the_mean_size": 0.0, "mean_absolute_difference_in_changes_between_members_as_percent_of_their_mean_size": 4.2}, "PBEsol against r²SCAN": {"on_each_member's_sign": {"agree": 2, "disagree": 0}, "on_each_pair's_order": {"agree": 1, "disagree": 0}, "mean_difference": -0.17, "mean_absolute_difference_as_percent_of_the_mean_size": 0.1, "mean_absolute_difference_in_changes_between_members_as_percent_of_their_mean_size": 0.0}}}, {"quantity": "shift of the named atom's line from the free molecule's, in eV", "methods_and_checks": ["Plane-wave PAW DFT in VASP 6.6.1, as the difference of total energies with and without a core hole, corrected on a surface for the hole's periodic images. Each functional takes the same structure, which r²SCAN+rVV10 in our DFT code relaxed, mostly from a learned potential's proposal. Each element's binding energies are tied to one measured line, so the functionals' agreement on their size shows little, and it's their changes between members that test them. The runs have a frozen core, and on our test molecules r²SCAN's 2p shifts of Al, Si, P and S were on average 6 to 7% larger than all-electron PySCF's, by up to 0.6 eV, and some metals' were off by as large a share or more. A small shift whose initial- and final-state parts nearly cancel can be off by a larger one. A member with unlike atoms of an element gives the sort that its note names. Unless the quantity names an element, that atom can be of another element from one member to the next, as the one that binds comes first. Outside metals each face has its own zero, its vacuum level, so a change of binding energy between faces includes that of their potentials, and spectra wouldn't show it as it stands. Members can differ in their site and coverage, and their own records have the known errors."], "members": [{"member": "Ru(C6H6)(chd)", "note": "3d5/2 of Ru in Ru(C6H6)(chd), bonded to H and 10 C; counted from free Ru(C6H6)(chd)'s Ru bonded to 10 C; its sort is unchecked against measurements", "r²SCAN": 2.47, "HSE06": 2.62, "PBEsol": 2.31}, {"member": "Ru(EtCp)(dmpd)", "note": "3d5/2 of Ru in Ru(EtCp)(dmpd), bonded to H and 10 C; counted from free Ru(EtCp)(dmpd)'s Ru bonded to 10 C; its sort is unchecked against measurements", "r²SCAN": 1.97, "HSE06": 2.04, "PBEsol": 1.87}], "agreement": {"margin": 0.1, "all methods": {"on_each_member's_sign": {"agree": 2, "disagree": 0}, "on_each_pair's_order": {"agree": 1, "disagree": 0}}, "HSE06 against r²SCAN": {"on_each_member's_sign": {"agree": 2, "disagree": 0}, "on_each_pair's_order": {"agree": 1, "disagree": 0}, "mean_difference": 0.11, "mean_absolute_difference_as_percent_of_the_mean_size": 5.0, "mean_absolute_difference_in_changes_between_members_as_percent_of_their_mean_size": 16.0}, "PBEsol against r²SCAN": {"on_each_member's_sign": {"agree": 2, "disagree": 0}, "on_each_pair's_order": {"agree": 1, "disagree": 0}, "mean_difference": -0.13, "mean_absolute_difference_as_percent_of_the_mean_size": 5.9, "mean_absolute_difference_in_changes_between_members_as_percent_of_their_mean_size": 12.0}}}, {"quantity": "C 1s binding energy from the clean face's vacuum level, in eV", "methods_and_checks": ["Plane-wave PAW DFT in VASP 6.6.1, as the difference of total energies with and without a core hole, corrected on a surface for the hole's periodic images. Each functional takes the same structure, which r²SCAN+rVV10 in our DFT code relaxed, mostly from a learned potential's proposal. Each element's binding energies are tied to one measured line, so the functionals' agreement on their size shows little, and it's their changes between members that test them. The runs have a frozen core, and on our test molecules r²SCAN's 2p shifts of Al, Si, P and S were on average 6 to 7% larger than all-electron PySCF's, by up to 0.6 eV, and some metals' were off by as large a share or more. A small shift whose initial- and final-state parts nearly cancel can be off by a larger one. A member with unlike atoms of an element gives the sort that its note names. Unless the quantity names an element, that atom can be of another element from one member to the next, as the one that binds comes first. Outside metals each face has its own zero, its vacuum level, so a change of binding energy between faces includes that of their potentials, and spectra wouldn't show it as it stands. Members can differ in their site and coverage, and their own records have the known errors."], "members": [{"member": "Ru(C6H6)(chd)", "note": "1s of C in Ru(C6H6)(chd), bonded to H, 2 C and Ru, and to Si of the surface; its sort is unchecked against measurements", "r²SCAN": 291.05, "HSE06": 291.16, "PBEsol": 291.2}, {"member": "Ru(EtCp)(dmpd)", "note": "1s of C in Ru(EtCp)(dmpd), bonded to 2 H, C and Ru, and to Si of the surface; its sort is unchecked against measurements", "r²SCAN": 290.89, "HSE06": 290.99, "PBEsol": 290.96}], "agreement": {"margin": 0.1, "all methods": {"on_each_member's_sign": {"agree": 2, "disagree": 0}, "on_each_pair's_order": {"agree": 1, "disagree": 0}}, "HSE06 against r²SCAN": {"on_each_member's_sign": {"agree": 2, "disagree": 0}, "on_each_pair's_order": {"agree": 1, "disagree": 0}, "mean_difference": 0.105, "mean_absolute_difference_as_percent_of_the_mean_size": 0.0, "mean_absolute_difference_in_changes_between_members_as_percent_of_their_mean_size": 6.2}, "PBEsol against r²SCAN": {"on_each_member's_sign": {"agree": 2, "disagree": 0}, "on_each_pair's_order": {"agree": 1, "disagree": 0}, "mean_difference": 0.11, "mean_absolute_difference_as_percent_of_the_mean_size": 0.0, "mean_absolute_difference_in_changes_between_members_as_percent_of_their_mean_size": 50.0}}}]}